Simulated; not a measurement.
{"material": "amorphous SiO₂/largely crystalline HfO₂ with an oxide layer of 50% Ag and 50% Lu, at 10.9×10¹⁴ cations/cm²", "family": "thinner and thicker dipole layers between amorphous silica and largely crystalline hafnia", "design": {"dopant": "Lu", "codopant": "Ag", "share": 50, "cations": 12}, "added_cations_1e14_per_cm2": {"Ag": 5.44, "Lu": 5.44}, "method": "Learned potentials made this structure. NEP89 quenched the two films, and PET-MAD relaxed them, and then, with every mass set to 25 u, melted the middle of the stack at 5000 K, held it at 3200 K for 4.5 ps, cooled it to 1400 K in 9 ps and then to 100 K, and relaxed it. r²SCAN at 500 eV (PAW, Γ point, dipole correction) then relaxed it for up to 12 steps, towards 0.12 eV/Å. Atoms tagged 0 stayed where the potentials put them, and those tagged 2 moved as one body. The undoped stacks' and crystalline oxides' values were calculated beforehand in the DFT code, with the same PAW files. A threshold shift is the vacuum step of a blank, which is the same stack with a layer of HfO₂, less this stack's. The blank's layer has as many cations as this one. What HSE06 adds to the blank is taken from a blank with eight. No cell was tested for whether bonds still join the silica to the hafnia.", "check_against_measurements": "At this dose the method failed its check. With La, Al and Y, mean shifts from the blank were 0.37 V off, where predicting no shift gives 0.29, though the three came out in the measured order. From the stack with no layer, which wasn't the check's zero, they were 0.20 V off. The measured values were interpolated or scaled from other doses, and the other elements and quantities are unchecked at this one. No measured shift was compared for Ag. No measured shift was compared for Lu.", "limits": "There is no silicon channel, gate metal or fixed charge, and the layer was put at the interface by hand. The potentials have no explicit long-range electrostatics. PET-MAD's energies favour large dipoles more than r²SCAN's do, so it probably exaggerates differences between layers. The slab's free faces can set its gap. The melt's height is fixed by an assumed volume for each oxide, which the added thickness mostly repeats.", "note": "This is one small glass. Its step scatters from glass to glass by 0.6 to 1.2 V, depending on the layer, so only the mean of many is a prediction. A state's shares are as the DFT code divides it among the atoms, and another division would give other shares.", "zero_of_the_shifts": "The blank only adds HfO₂ to HfO₂, which should shift nothing, yet its vacuum step lies 0.41 ± 0.05 V from that of the stack with no layer, for an unknown cause. So the zero of these shifts is unsure by about that much, and those from the blank were mostly more negative than the measured ones.", "threshold_shift_of_all_cells_V": {"mean": -1.001, "standard_error": 0.092, "cells": 122, "mean_from_the_stack_with_no_layer": -0.573}, "r2SCAN": {"vacuum_step_hafnia_less_silica_eV": -0.488, "slab_gap_eV": 2.678, "highest_filled_state_shares": {"O": 0.63, "Si": 0.0, "Hf": 0.01, "Lu": 0.06, "Ag": 0.29}, "lowest_empty_state_shares": {"O": 0.47, "Si": 0.07, "Hf": 0.01, "Lu": 0.02, "Ag": 0.43}, "threshold_shift_V": -1.488, "largest_force_left_eV_per_angstrom": 0.193, "dopants": {"Ag": {"effective_coordination_number": 3.32, "oxygen_bond_angstrom": 2.345, "share_of_its_oxygens_on_Si": 0.89, "share_of_its_oxygens_on_Hf": 0.11}, "Lu": {"effective_coordination_number": 4.9, "oxygen_bond_angstrom": 2.181, "share_of_its_oxygens_on_Si": 0.32, "share_of_its_oxygens_on_Hf": 0.68}}, "Si_O_Si_bridges": 40, "oxygens_on_one_Si": 16, "O_O_bonds": 0}, "structure_from_the_learned_potentials": {"cell_angstrom": [10.5, 10.5, 30.0], "elements": "O O Si O Si O O O O O Si Si O O O O O O O Si O O Si O O O O O Si O O O O Si O Si O Si O O Si O O O Si O O O Si O Si Si Si Si Si O O O O O O O O O Si Si Si Si O Si O Si Hf O O O Hf Hf O O O O O O Hf Hf O O O O O O O O O O O O O O O Hf Hf O O Hf Hf O O Hf Hf O O O Hf O O Hf Hf Hf O Hf O O O O O Hf O O Hf Hf O Hf O O O O Hf Hf O O Hf Hf O Lu Ag O Ag Ag O O O O Lu Ag Lu Lu O O Ag Ag O O Lu Lu O O", "tags": "000100110111100000111011001101010000010101100100101111111100111110000000112212212121222121111221222222112111122221221122112121122211211112121112111111111111111111111111", "positions_angstrom": [[3.497, 2.172, 6.482], [4.709, 10.22, 8.809], [0.591, 2.062, 8.844], [7.481, 2.62, 9.669], [2.102, 1.363, 6.492], [1.678, 7.81, 5.384], [2.318, 5.097, 10.974], [0.997, 1.073, 16.088], [9.574, 1.588, 8.5], [8.922, 0.577, 10.695], [6.657, 3.982, 10.002], [1.382, 6.388, 11.082], [3.051, 1.93, 10.78], [1.025, 2.388, 5.827], [9.637, 4.157, 6.575], [4.038, 8.484, 6.036], [7.383, 0.137, 8.451], [5.687, 0.768, 6.642], [6.171, 9.127, 10.934], [8.73, 5.444, 15.152], [10.368, 6.062, 10.408], [10.448, 8.305, 9.117], [4.561, 2.259, 10.305], [5.146, 3.73, 10.644], [1.365, 6.654, 7.765], [8.922, 6.267, 8.196], [8.196, 7.635, 10.379], [2.084, 7.574, 10.139], [2.509, 8.99, 6.142], [7.254, 4.694, 11.367], [2.26, 10.498, 5.617], [3.537, 9.912, 11.244], [4.19, 7.248, 8.413], [8.236, 1.189, 9.319], [9.948, 6.637, 5.849], [6.011, 10.142, 7.783], [7.526, 5.428, 6.155], [4.957, 10.112, 10.464], [5.747, 3.474, 6.557], [10.276, 7.059, 18.761], [4.978, 2.168, 7.096], [8.135, 8.549, 12.91], [8.004, 5.513, 13.645], [4.911, 2.234, 8.74], [9.001, 5.64, 6.704], [7.461, 5.698, 18.18], [5.216, 6.1, 6.517], [1.629, 1.094, 8.041], [2.616, 0.661, 11.818], [0.963, 3.523, 8.204], [7.287, 8.156, 11.603], [9.444, 7.074, 9.503], [4.152, 5.705, 14.675], [1.244, 1.227, 19.63], [6.672, 5.478, 12.72], [1.072, 6.894, 12.56], [6.279, 6.939, 12.105], [2.645, 0.75, 18.937], [6.573, 4.87, 8.61], [2.074, 9.091, 7.695], [1.018, 0.267, 11.719], [5.484, 1.086, 10.939], [9.706, 2.188, 12.65], [4.835, 5.829, 16.135], [10.225, 1.265, 11.453], [6.244, 4.941, 7.003], [4.938, 7.596, 7.045], [1.471, 7.997, 8.69], [6.199, 8.6, 7.317], [1.042, 6.544, 6.166], [1.518, 5.007, 5.882], [0.704, 3.779, 6.602], [10.047, 7.491, 20.833], [5.81, 3.824, 18.276], [6.45, 6.583, 22.801], [9.95, 4.06, 22.611], [3.924, 7.906, 16.561], [8.199, 5.468, 23.093], [8.195, 9.347, 24.547], [8.822, 5.78, 20.802], [6.449, 4.058, 22.609], [7.945, 0.199, 21.053], [2.949, 6.582, 22.802], [2.784, 9.476, 15.937], [4.698, 5.468, 23.093], [1.198, 0.22, 23.079], [8.202, 6.908, 24.613], [1.522, 7.933, 20.607], [9.948, 1.339, 22.793], [4.006, 6.922, 18.437], [5.066, 1.189, 16.342], [8.602, 9.197, 17.108], [4.548, 5.369, 20.755], [4.696, 9.348, 24.55], [4.699, 6.907, 24.616], [1.079, 5.425, 20.886], [6.446, 9.311, 22.597], [4.697, 4.094, 24.562], [9.949, 6.585, 22.791], [4.697, 1.652, 24.607], [9.949, 9.314, 22.595], [6.45, 8.057, 24.183], [8.314, 7.516, 18.205], [2.422, 4.773, 18.664], [2.949, 9.308, 22.596], [7.93, 3.718, 17.835], [9.955, 4.188, 20.195], [8.366, 6.897, 15.861], [7.69, 10.428, 14.982], [1.198, 5.468, 23.092], [9.949, 8.056, 24.178], [1.2, 4.094, 24.564], [1.198, 1.651, 24.61], [1.079, 2.751, 20.174], [2.949, 8.057, 24.184], [2.948, 1.335, 22.791], [8.656, 8.578, 19.972], [5.511, 5.783, 19.02], [9.949, 2.801, 24.191], [6.448, 2.8, 24.189], [0.061, 0.618, 18.715], [8.636, 8.733, 14.885], [8.197, 4.094, 24.565], [5.649, 8.796, 16.568], [2.947, 4.058, 22.608], [6.466, 7.584, 19.401], [2.373, 8.742, 18.385], [4.697, 0.219, 23.077], [1.194, 6.907, 24.613], [6.448, 1.335, 22.795], [6.678, 0.053, 16.673], [2.915, 4.071, 20.528], [8.198, 1.652, 24.611], [2.796, 9.521, 20.263], [1.306, 0.224, 20.946], [10.02, 4.249, 18.158], [8.436, 2.953, 19.772], [1.197, 9.346, 24.549], [1.882, 6.755, 18.803], [8.198, 0.222, 23.078], [2.989, 2.844, 16.718], [7.768, 1.767, 17.349], [6.566, 9.334, 20.446], [2.948, 2.801, 24.187], [8.052, 4.173, 15.86], [4.343, 2.186, 18.197], [2.219, 3.661, 12.731], [10.353, 5.301, 15.067], [10.26, 1.659, 14.577], [9.903, 4.366, 12.088], [5.307, 5.082, 13.572], [1.823, 6.604, 16.771], [4.665, 9.962, 20.8], [0.491, 2.302, 10.421], [1.341, 6.946, 14.585], [4.498, 6.912, 10.568], [1.496, 4.339, 16.674], [3.008, 1.056, 15.404], [2.733, 4.872, 14.659], [3.606, 7.256, 14.515], [3.172, 5.117, 8.815], [5.647, 3.489, 15.756], [3.992, 2.595, 20.203], [6.58, 10.43, 18.774], [8.519, 0.906, 19.199], [0.834, 9.733, 16.948], [0.083, 8.684, 15.109], [2.952, 1.194, 13.291]]}, "structure_after_r2SCAN": {"cell_angstrom": [10.5, 10.5, 30.0], "elements": "O O Si O Si O O O O O Si Si O O O O O O O Si O O Si O O O O O Si O O O O Si O Si O Si O O Si O O O Si O O O Si O Si Si Si Si Si O O O O O O O O O Si Si Si Si O Si O Si Hf O O O Hf Hf O O O O O O Hf Hf O O O O O O O O O O O O O O O Hf Hf O O Hf Hf O O Hf Hf O O O Hf O O Hf Hf Hf O Hf O O O O O Hf O O Hf Hf O Hf O O O O Hf Hf O O Hf Hf O Lu Ag O Ag Ag O O O O Lu Ag Lu Lu O O Ag Ag O O Lu Lu O O", "tags": "000100110111100000111011001101010000010101100100101111111100111110000000112212212121222121111221222222112111122221221122112121122211211112121112111111111111111111111111", "positions_angstrom": [[3.497, 2.172, 6.482], [4.709, 10.22, 8.809], [0.591, 2.062, 8.844], [7.467, 2.603, 9.636], [2.102, 1.363, 6.492], [1.678, 7.81, 5.384], [2.347, 5.002, 10.769], [1.512, 1.573, 15.936], [9.574, 1.588, 8.5], [8.911, 0.566, 10.687], [6.666, 3.965, 9.992], [1.434, 6.31, 10.977], [3.025, 1.89, 10.627], [1.025, 2.388, 5.827], [9.637, 4.157, 6.575], [4.038, 8.484, 6.036], [7.383, 0.137, 8.451], [5.687, 0.768, 6.642], [6.135, 9.107, 10.947], [9.062, 5.403, 14.913], [10.379, 6.079, 10.408], [10.448, 8.305, 9.117], [4.559, 2.247, 10.292], [5.16, 3.704, 10.66], [1.365, 6.654, 7.765], [8.922, 6.267, 8.196], [8.133, 7.613, 10.236], [2.123, 7.546, 10.101], [2.509, 8.99, 6.142], [7.314, 4.656, 11.314], [2.26, 10.498, 5.617], [3.517, 9.891, 11.215], [4.19, 7.248, 8.413], [8.236, 1.189, 9.319], [9.948, 6.637, 5.849], [6.011, 10.142, 7.783], [7.526, 5.428, 6.155], [4.952, 10.092, 10.464], [5.747, 3.474, 6.557], [10.537, 6.88, 18.451], [4.978, 2.168, 7.096], [8.293, 8.459, 12.73], [8.328, 5.553, 13.433], [4.911, 2.234, 8.74], [9.001, 5.64, 6.704], [7.771, 5.55, 17.862], [5.216, 6.1, 6.517], [1.629, 1.094, 8.041], [2.614, 0.683, 11.734], [0.963, 3.523, 8.204], [7.306, 8.118, 11.528], [9.452, 7.066, 9.496], [4.532, 5.565, 14.858], [1.793, 1.013, 19.288], [6.901, 5.468, 12.682], [1.311, 6.741, 12.494], [6.345, 6.884, 12.088], [3.159, 0.454, 18.579], [6.573, 4.87, 8.61], [2.074, 9.091, 7.695], [1.023, 0.269, 11.713], [5.465, 1.07, 10.945], [9.666, 2.125, 12.664], [5.131, 5.887, 16.353], [10.209, 1.256, 11.45], [6.244, 4.941, 7.003], [4.938, 7.596, 7.045], [1.471, 7.997, 8.69], [6.199, 8.6, 7.317], [1.042, 6.544, 6.166], [1.518, 5.007, 5.882], [0.704, 3.779, 6.602], [10.35, 7.356, 20.477], [6.268, 3.639, 18.022], [6.877, 6.359, 22.376], [10.377, 3.836, 22.187], [4.059, 8.01, 16.468], [8.627, 5.243, 22.669], [8.622, 9.122, 24.122], [9.235, 5.546, 20.439], [6.877, 3.834, 22.185], [8.332, 0.034, 20.629], [3.376, 6.358, 22.378], [3.111, 9.622, 15.613], [5.126, 5.244, 22.668], [1.625, -0.004, 22.654], [8.63, 6.684, 24.189], [1.811, 7.751, 20.256], [10.376, 1.115, 22.368], [4.17, 7.278, 18.54], [5.591, 1.122, 15.836], [8.837, 9.138, 16.836], [5.022, 5.195, 20.318], [5.124, 9.123, 24.126], [5.126, 6.683, 24.192], [1.56, 5.193, 20.446], [6.874, 9.087, 22.173], [5.125, 3.87, 24.138], [10.377, 6.361, 22.367], [5.124, 1.428, 24.183], [10.377, 9.09, 22.171], [6.877, 7.833, 23.759], [8.622, 7.347, 17.863], [3.147, 4.763, 18.318], [3.376, 9.084, 22.172], [8.291, 3.587, 17.599], [10.427, 3.972, 19.885], [8.707, 6.84, 15.65], [8.116, 10.365, 14.656], [1.625, 5.244, 22.667], [10.377, 7.831, 23.754], [1.627, 3.87, 24.139], [1.626, 1.427, 24.185], [1.651, 2.562, 19.754], [3.376, 7.833, 23.76], [3.375, 1.11, 22.367], [8.924, 8.402, 19.635], [5.72, 5.692, 18.456], [10.376, 2.577, 23.767], [6.876, 2.576, 23.765], [0.527, 0.561, 18.367], [8.999, 8.667, 14.622], [8.625, 3.869, 24.141], [5.824, 8.807, 16.324], [3.374, 3.834, 22.184], [6.747, 7.51, 18.87], [2.35, 8.622, 17.878], [5.124, -0.006, 22.653], [1.621, 6.682, 24.189], [6.876, 1.111, 22.371], [7.064, -0.089, 16.331], [3.454, 3.866, 20.129], [8.626, 1.428, 24.187], [3.235, 9.158, 19.804], [1.771, -0.039, 20.538], [10.538, 4.113, 17.881], [8.903, 2.743, 19.418], [1.625, 9.122, 24.125], [2.121, 6.552, 18.491], [8.626, -0.003, 22.654], [3.691, 2.592, 16.826], [8.159, 1.654, 17.005], [6.91, 9.201, 20.034], [3.376, 2.576, 23.763], [8.446, 4.092, 15.596], [5.147, 1.788, 18.114], [2.736, 3.844, 12.624], [10.658, 5.298, 14.716], [10.627, 1.848, 14.455], [10.417, 4.272, 12.434], [5.732, 5.023, 13.764], [2.211, 6.373, 16.513], [5.037, 9.794, 20.434], [0.47, 2.298, 10.421], [1.62, 6.91, 14.512], [4.579, 6.808, 10.525], [2.074, 3.85, 16.592], [3.549, 1.17, 15.192], [3.324, 4.477, 14.758], [3.9, 7.047, 14.512], [3.231, 5.107, 8.668], [6.44, 3.044, 15.104], [4.515, 2.343, 19.97], [6.8, 10.486, 18.442], [8.954, 0.722, 18.802], [1.214, 9.984, 16.56], [0.444, 8.718, 14.879], [3.076, 1.316, 13.119]]}, "run_times": ["melt and quench of 2 cells with the learned potential PET-MAD, 64 runs (168 atoms): 2,308 to 5,326 s each on 4 vCPUs (AMD EPYC, Intel Xeon).", "r²SCAN relaxation, 125 runs (168 atoms): 147 to 1,434 s each on 16 vCPUs (AMD EPYC, Intel Xeon).", "HSE06 single point, 4 runs (168 atoms): 546 to 1,213 s each on 16 vCPUs (AMD EPYC, Intel Xeon)."]}